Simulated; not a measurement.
{"formula": "Bi2Ga4O9", "space_group": "Pbam", "property": "point defect", "of": {"defect": "O vacancy", "site": ["O", "4h", 0.1321, 0.0927, 0.5]}, "method": {"name": "r²SCAN supercell at one k-point, searched from several starting structures in PBEsol, corrected for its size, and set against HSE06's band edges", "program": "VASP 6.6.1, with our DFT code for the band edges and the permittivity, and pydefect 0.10.1 for the correction", "known_error": "Seven anion vacancies' levels were 0.6 eV from measured ones on average; formation energies were 0.5 eV off for Schottky and Frenkel pairs, nearly all in halides, and a like calculation of neutral oxygen vacancies was 0.8 eV off."}, "notes": ["The band edges are HSE06's, by our DFT code, 4.2 eV apart. Aligned by the mean electrostatic potential, HSE06's valence-band top lies 0.60 eV below r²SCAN's, and its conduction-band bottom 0.24 eV above r²SCAN's, whose gap is 3.40 eV with the supercell's settings. These values leave out spin–orbit coupling, which narrows the ground state's gap by 0.16 eV. Unless it is said below, a deep level stays put while those edges move, so its depth changes by that edge's shift.", "The remaining notes are on the crystal's structure and ground state.", "With spin–orbit coupling a gap in r²SCAN is usually too narrow, so it needn't be nearer the real one than the gap without."], "caution": "Some of these results are doubtful; see the notes after them.", "structure": {"cell": {"a": 7.965, "b": 8.311, "c": 5.906}, "sites": [["Bi", "4g", 0.1748, 0.3297, 0], ["Ga", "4e", 0, 0, 0.2582], ["Ga", "4h", 0.1492, 0.6632, 0.5], ["O", "2d", 0, 0.5, 0.5], ["O", "4g", 0.1473, 0.0685, 0], ["O", "4h", 0.1321, 0.0927, 0.5], ["O", "8i", 0.1301, 0.7929, 0.2433]], "relaxed_in": "r²SCAN", "starting_structure": "a calculated one from the Materials Project"}, "values": {"stable_charges": null, "transition_levels": null, "formation_energy_with_fermi_level_at_valence_band_top_eV": null, "formation_energy_with_fermi_level_in_mid_gap_eV": null}, "ground_state": {"method": "r²SCAN", "program": "our DFT code", "energy_above_hull_meV_per_atom": 0, "magnetic_order": "none"}, "notes_on_the_results": {"notes": ["Charges from +2 to 0 were calculated, in a supercell of 60 atoms whose images lie 9.9 Å apart. There, at one mean-value k-point, away from Γ, VASP relaxed nine defect structures with PBEsol, and then, with r²SCAN, the best at each charge that the defect held. A relaxation stops, often at its first step in the second functional, once it is predicted to gain under 4 meV more in the first or 8 meV in the second, and that gain is counted. One that runs out of steps may have up to 50 meV left. The size correction (after Kumagai and Oba) uses a static permittivity of 14 to 31 by axis. Of two sites it is on the one that is lowest at a charge of +2, by 0.02 eV in PBEsol. Its other charges were started only there, and on another site its levels may differ. Of the four sites that O has, only three were calculated.", "The defect's levels aren't settled, since the perfect crystal itself gains by the distortion that the defect sets off.", "What follows is what came out all the same, and none of it is settled. Started from the distortion around one of the defect's states, the perfect supercell falls by 0.13 eV in PBEsol, and each state's energy may hold a gain of that kind. As the Fermi level rises through the gap, the defect's charge goes from +2 to 0. (+2/0) lies 2.97 eV above the valence-band top and 1.28 eV below the conduction-band bottom. It takes more than one electron at once (negative U), and there the charge +1 lies 0.28 eV higher.", "At a charge of +2, its 3 nearest Ga (at first 1.84 to 1.93 Å away) move by 0.2 to 0.8 Å outwards. At a charge of 0, its 3 nearest Ga (at first 1.84 to 1.93 Å away) move by up to 0.4 Å inwards.", "Formation energy, not settled: 0.91 eV with the Fermi level in mid-gap (−3.33 eV at the valence-band top and 2.60 eV at the conduction-band bottom), under the conditions of growth that favour the defect most, with a chemical potential, counted from the element at 0 K, of −2.25 eV for O, in equilibrium with elemental Bi and solid Ga₂O₃ from the Materials Project. Under the conditions that favour it least, it costs 1.15 eV more. Where the energy is below zero, the defect would form until it had moved the Fermi level.", "At a charge of 0 the defect can capture a hole from the valence-band top, which frees 2.69 eV. Its luminescence isn't settled, since its levels aren't, so these numbers are only for information. The atoms then move, by 13.3 amu^½ Å in mass-weighted distance, and give 1.35 eV to phonons, so the emission peaks at 1.34 eV. Of that relaxation, 0.34 eV is the correction for the cell's size, mostly for the ions' polarisation beyond it. The motion and its forces are only those within the cell. By the forces that set off that motion, the phonons' mean energy is 40 meV, and so the Huang–Rhys factor is 34. That makes the band 0.55 eV wide at half its height in the cold, and 0.68 eV at 300 K. The two states' parabolas cross 0.33 eV up, which is the classical barrier to capture without light. Any error in HSE06's gap passes into these energies. This capture is at the level (+1/0), 2.69 eV above the valence-band top and 1.55 eV below the conduction-band bottom. That isn't among the levels above, since the state at a charge of +1 misses being stable by 0.28 eV where it comes nearest. In that state, with one unpaired electron and 66% of the atoms' spin on one Bi, its 3 nearest Ga (at first 1.84 to 1.93 Å away) move by 0.1 to 0.9 Å outwards.", "It didn't settle on every site, so a lower one may have been missed. No run was made at a negative charge, since the search stops where PBEsol shows no level of the defect's own for more electrons, so such a state isn't ruled out.", "The remaining notes are on the crystal's structure and ground state.", "The crystal's relaxation began in space group Pnma with 60 atoms in the primitive cell, and ended within 0.03 Å of the higher symmetry of space group Pbam.", "The ground state's band edges weren't searched for again with spin–orbit coupling, so its gap with that may be too wide.", "Without spin–orbit coupling, a wide gap in r²SCAN of an oxide of Bi is typically within about 10% of the measured edge of absorption."]}, "run_times": {"this_property": ["Our DFT code, r²SCAN single point (30 atoms, 24 k-points): 15 s on 4 vCPUs (AMD EPYC).", "Our DFT code, HSE06 single point with band energies (30 atoms, 16 k-points, bands at 2 k-points): 1.9 min on 16 vCPUs (AMD EPYC).", "Our DFT code, r²SCAN single point with band energies (30 atoms, 54 k-points, bands at 4 k-points): 23 s on 4 vCPUs (AMD EPYC).", "Our DFT code, r²SCAN DFPT Γ-point phonons, permittivity and Born charges with their ground state (30 atoms, 24 k-points, further k-points of its own for the field's response): 2.6 min on 16 vCPUs (AMD EPYC).", "Our DFT code, r²SCAN DFPT Γ-point phonons with their ground state (30 atoms, 96 k-points): 2.8 min on 16 vCPUs (AMD EPYC).", "pydefect, finite-size charge corrections, 10 runs: 2 to 3 s each on 4 vCPUs, summing to 21 s.", "Its runs, timed or not, include those on the perfect crystal, and any on an element, but not those behind its hull of competing phases."]}}